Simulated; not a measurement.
{"formula": "C18H22I2N2O7", "space_group": "C2", "property": "band gap", "method": {"name": "HSE06, without phonons or spin–orbit coupling, but for the values that name the coupling", "program": "dft", "known_error": "In our tests on crystals of molecules or rare-gas atoms, HSE06's gap was 2 to 4.6 eV narrower than our G₀W₀'s and 3.8 narrower than one measured band gap, though 0.3 above one edge of absorption."}, "notes": ["HSE06's band edges were sought on its k-mesh, at points where the ground state's bands lie at or near their edges, and where its own levels pointed to a narrower gap. So a place that symmetry doesn't fix is usually taken from those bands, and is only rough.", "The change that spin–orbit coupling makes to the gap is from HSE06 made self-consistent with it.", "Coordinates of k are in the reciprocal axes of the conventional cell."], "structure": {"cell": {"a": 18.594, "b": 5.871, "c": 9.484, "beta": 91.02}, "sites": [["C", "4c", 0.0733, 0, 0.237], ["C", "4c", 0.094, 0.2197, 0.4616], ["C", "4c", 0.1115, 0.0339, 0.3768], ["C", "4c", 0.1197, 0.0461, 0.1076], ["C", "4c", 0.1254, 0.2455, 0.5946], ["C", "4c", 0.1562, 0.2779, 0.1196], ["C", "4c", 0.1628, 0.8792, 0.4278], ["C", "4c", 0.1778, 0.093, 0.6437], ["C", "4c", 0.197, 0.911, 0.5574], ["H", "4c", 0.0272, 0.1146, 0.2292], ["H", "4c", 0.0348, 0.5656, 0.0449], ["H", "4c", 0.0524, 0.8265, 0.2287], ["H", "4c", 0.0541, 0.3411, 0.4242], ["H", "4c", 0.0856, 0.0406, 0.0126], ["H", "4c", 0.1537, 0.7019, 0.1046], ["H", "4c", 0.1748, 0.7262, 0.3684], ["H", "4c", 0.2017, 0.8737, -0.0011], ["H", "4c", 0.2155, 0.8861, 0.1682], ["H", "4c", 0.2365, 0.7889, 0.5958], ["H", "4c", 0.2373, -0.0124, 0.8015], ["O", "2a", 0, 0.6677, 0], ["O", "4c", 0.1163, 0.4489, 0.1272], ["O", "4c", 0.2071, 0.1229, 0.7737], ["O", "4c", 0.224, 0.2782, 0.127], ["N", "4c", 0.1756, 0.8669, 0.0933], ["I", "4c", 0.0873, 0.4924, 0.7349]], "relaxed_in": "r²SCAN+rVV10", "starting_structure": "a measured one from the Crystallography Open Database"}, "values": {"band_gap_eV": 4.68, "gap_type": "indirect", "valence_top_at": "zone-boundary point k = (0.5, 0.5, 0)", "conduction_bottom_at": "near k = (0.85, 0.19, −0.48)", "least_direct_gap_eV": 4.75, "least_direct_gap_at": "near k = (0.83, 0.33, 0.44)", "band_gap_with_spin_orbit_eV": 4.65, "least_direct_gap_with_spin_orbit_eV": 4.72}, "ground_state": {"method": "r²SCAN+rVV10", "program": "dft", "energy_above_hull_meV_per_atom": 198, "band_gap_eV": 3.84, "band_gap_with_spin_orbit_eV": 3.82, "magnetic_order": "none"}, "run_times": {"this_property": ["HSE06 single point with band energies, 2 runs (51 atoms): 20 s (9 k-points, bands at 3 k-points) and 30 s (12 k-points, bands at 5 k-points) on 16 vCPUs (AMD EPYC).", "HSE06+SOC single point with band energies (51 atoms, 9 k-points, bands at 3 k-points): 4.0 min on 32 vCPUs (Intel Xeon).", "Together these used 2.4 vCPU-hours."]}}